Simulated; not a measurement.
{"series": "Ions by the loss of NMe2 from M(NH2)3(NMe2), in the gas", "what_changes": "the central atom, M", "about": "These values are gathered from the members' own records, and the series may have further members that aren't given here. A pair of members is compared in the methods that have both. The methods disagree on it if two put it in opposite orders, each by more than any stated margin, and it's otherwise too close to tell if one is within that margin. Signs are counted likewise. A percentage is null where the mean size is within the margin. Agreement between methods doesn't show that they're right.", "quantities": [{"quantity": "the threshold at 0 K of dissociative attachment, with the electron on what is lost, in eV", "methods_and_checks": ["A threshold is the least energy that an electron has to bring for the parts at rest, with no barrier or resonance calculated, and a negative one means that the step gives out energy. Single points in PySCF, in a triple-zeta basis with diffuse functions (quadruple zeta for CCSD(T)), on ωB97X-D3(BJ) structures, with a shared spin–orbit shift and, unless the value is vertical, zero-point energy. A member may never have been made. Each ion has the lowest form that any start reached. Other isomers weren't searched for, and may lie lower. Thresholds of attachment aren't checked against measurements."], "members": [{"member": "e⁻ + Ti(NH2)3(NMe2) → Ti(NH2)3 + NMe2⁻", "note": "ωB97M-V is 0.38 eV from CCSD(T) for this value, so the main value is unsure.", "ωB97M-V": 2.58, "PBE0-D3(BJ)": 2.67, "r²SCAN-D4": 2.79, "B2GP-PLYP-D3(BJ)": 2.92, "CCSD(T)": 2.96}, {"member": "e⁻ + Zr(NH2)3(NMe2) → Zr(NH2)3 + NMe2⁻", "ωB97M-V": 3.26, "PBE0-D3(BJ)": 3.18, "r²SCAN-D4": 3.08, "B2GP-PLYP-D3(BJ)": 3.37, "CCSD(T)": 3.31}, {"member": "e⁻ + Hf(NH2)3(NMe2) → Hf(NH2)3 + NMe2⁻", "ωB97M-V": 3.6, "PBE0-D3(BJ)": 3.47, "r²SCAN-D4": 3.38, "B2GP-PLYP-D3(BJ)": 3.68, "CCSD(T)": 3.58}], "agreement": {"margin": 0.05, "all methods": {"on_each_member's_sign": {"agree": 3, "disagree": 0}, "on_each_pair's_order": {"agree": 3, "disagree": 0}}, "PBE0-D3(BJ) against ωB97M-V": {"on_each_member's_sign": {"agree": 3, "disagree": 0}, "on_each_pair's_order": {"agree": 3, "disagree": 0}, "mean_difference": -0.04, "mean_absolute_difference_as_percent_of_the_mean_size": 3.2, "mean_absolute_difference_in_changes_between_members_as_percent_of_their_mean_size": 21.6}, "r²SCAN-D4 against ωB97M-V": {"on_each_member's_sign": {"agree": 3, "disagree": 0}, "on_each_pair's_order": {"agree": 3, "disagree": 0}, "mean_difference": -0.0633, "mean_absolute_difference_as_percent_of_the_mean_size": 6.5, "mean_absolute_difference_in_changes_between_members_as_percent_of_their_mean_size": 42.2}, "B2GP-PLYP-D3(BJ) against ωB97M-V": {"on_each_member's_sign": {"agree": 3, "disagree": 0}, "on_each_pair's_order": {"agree": 3, "disagree": 0}, "mean_difference": 0.177, "mean_absolute_difference_as_percent_of_the_mean_size": 5.6, "mean_absolute_difference_in_changes_between_members_as_percent_of_their_mean_size": 25.5}, "CCSD(T) against ωB97M-V": {"on_each_member's_sign": {"agree": 3, "disagree": 0}, "on_each_pair's_order": {"agree": 3, "disagree": 0}, "mean_difference": 0.137, "mean_absolute_difference_as_percent_of_the_mean_size": 4.8, "mean_absolute_difference_in_changes_between_members_as_percent_of_their_mean_size": 39.2}}}, {"quantity": "the threshold at 0 K of dissociative ionisation, in eV", "methods_and_checks": ["A threshold is the least energy that an electron has to bring for the parts at rest, with no barrier or resonance calculated, and a negative one means that the step gives out energy. Single points in PySCF, in a triple-zeta basis with diffuse functions (quadruple zeta for CCSD(T)), on ωB97X-D3(BJ) structures, with a shared spin–orbit shift and, unless the value is vertical, zero-point energy. A member may never have been made. Each ion has the lowest form that any start reached. Other isomers weren't searched for, and may lie lower. The check that follows covers only the members that are marked as within it. On 16 measured thresholds of dissociative ionisation (of halomethanes, three hydrides and three carbonyls), ωB97M-V is off by a mean of 0.25 eV (2.1%), which passes the limit of 3% that was set beforehand, as do its trends."], "members": [{"member": "e⁻ + Ti(NH2)3(NMe2) → Ti(NH2)3⁺ + NMe2 + 2 e⁻", "ωB97M-V": 9.53, "PBE0-D3(BJ)": 9.44, "r²SCAN-D4": 9.37, "B2GP-PLYP-D3(BJ)": 9.64, "CCSD(T)": 9.86}, {"member": "e⁻ + Zr(NH2)3(NMe2) → Zr(NH2)3⁺ + NMe2 + 2 e⁻", "ωB97M-V": 9.45, "PBE0-D3(BJ)": 9.3, "r²SCAN-D4": 9.22, "B2GP-PLYP-D3(BJ)": 9.57, "CCSD(T)": 9.64}, {"member": "e⁻ + Hf(NH2)3(NMe2) → Hf(NH2)3⁺ + NMe2 + 2 e⁻", "ωB97M-V": 9.83, "PBE0-D3(BJ)": 9.66, "r²SCAN-D4": 9.62, "B2GP-PLYP-D3(BJ)": 9.92, "CCSD(T)": 9.94}], "agreement": {"margin": 0.05, "all methods": {"on_each_member's_sign": {"agree": 3, "disagree": 0}, "on_each_pair's_order": {"agree": 3, "disagree": 0}}, "PBE0-D3(BJ) against ωB97M-V": {"on_each_member's_sign": {"agree": 3, "disagree": 0}, "on_each_pair's_order": {"agree": 3, "disagree": 0}, "mean_difference": -0.137, "mean_absolute_difference_as_percent_of_the_mean_size": 1.4, "mean_absolute_difference_in_changes_between_members_as_percent_of_their_mean_size": 21.1}, "r²SCAN-D4 against ωB97M-V": {"on_each_member's_sign": {"agree": 3, "disagree": 0}, "on_each_pair's_order": {"agree": 3, "disagree": 0}, "mean_difference": -0.2, "mean_absolute_difference_as_percent_of_the_mean_size": 2.1, "mean_absolute_difference_in_changes_between_members_as_percent_of_their_mean_size": 18.4}, "B2GP-PLYP-D3(BJ) against ωB97M-V": {"on_each_member's_sign": {"agree": 3, "disagree": 0}, "on_each_pair's_order": {"agree": 3, "disagree": 0}, "mean_difference": 0.107, "mean_absolute_difference_as_percent_of_the_mean_size": 1.1, "mean_absolute_difference_in_changes_between_members_as_percent_of_their_mean_size": 7.9}, "CCSD(T) against ωB97M-V": {"on_each_member's_sign": {"agree": 3, "disagree": 0}, "on_each_pair's_order": {"agree": 3, "disagree": 0}, "mean_difference": 0.21, "mean_absolute_difference_as_percent_of_the_mean_size": 2.2, "mean_absolute_difference_in_changes_between_members_as_percent_of_their_mean_size": 57.9}}}, {"quantity": "the threshold at 0 K of dissociative attachment, with the electron on what remains, in eV", "methods_and_checks": ["A threshold is the least energy that an electron has to bring for the parts at rest, with no barrier or resonance calculated, and a negative one means that the step gives out energy. Single points in PySCF, in a triple-zeta basis with diffuse functions (quadruple zeta for CCSD(T)), on ωB97X-D3(BJ) structures, with a shared spin–orbit shift and, unless the value is vertical, zero-point energy. A member may never have been made. Each ion has the lowest form that any start reached. Other isomers weren't searched for, and may lie lower. Thresholds of attachment aren't checked against measurements."], "members": [{"member": "e⁻ + Ti(NH2)3(NMe2) → Ti(NH2)3⁻ + NMe2", "note": "The methods disagree on the spin of Ti(NH2)3⁻: the triplet is lower in PBE0-D3(BJ) and B2GP-PLYP-D3(BJ), by up to 0.10 eV. The relaxed Ti(NH2)3⁻ is taken as the singlet in every method. ωB97M-V is 0.35 eV from CCSD(T) for this value, so the main value is unsure. Its own record has more doubts.", "ωB97M-V": 3.18, "PBE0-D3(BJ)": 3.28, "r²SCAN-D4": 3.33, "B2GP-PLYP-D3(BJ)": 3.6, "CCSD(T)": 3.53}, {"member": "e⁻ + Zr(NH2)3(NMe2) → Zr(NH2)3⁻ + NMe2", "ωB97M-V": 3.64, "PBE0-D3(BJ)": 3.55, "r²SCAN-D4": 3.49, "B2GP-PLYP-D3(BJ)": 3.63, "CCSD(T)": 3.52}, {"member": "e⁻ + Hf(NH2)3(NMe2) → Hf(NH2)3⁻ + NMe2", "ωB97M-V": 3.87, "PBE0-D3(BJ)": 3.72, "r²SCAN-D4": 3.7, "B2GP-PLYP-D3(BJ)": 3.82, "CCSD(T)": 3.66}], "agreement": {"margin": 0.05, "all methods": {"on_each_member's_sign": {"agree": 3, "disagree": 0}, "on_each_pair's_order": {"agree": 2, "disagree": 0, "too_close_to_tell": 1}}, "PBE0-D3(BJ) against ωB97M-V": {"on_each_member's_sign": {"agree": 3, "disagree": 0}, "on_each_pair's_order": {"agree": 3, "disagree": 0}, "mean_difference": -0.0467, "mean_absolute_difference_as_percent_of_the_mean_size": 3.2, "mean_absolute_difference_in_changes_between_members_as_percent_of_their_mean_size": 36.2}, "r²SCAN-D4 against ωB97M-V": {"on_each_member's_sign": {"agree": 3, "disagree": 0}, "on_each_pair's_order": {"agree": 3, "disagree": 0}, "mean_difference": -0.0567, "mean_absolute_difference_as_percent_of_the_mean_size": 4.4, "mean_absolute_difference_in_changes_between_members_as_percent_of_their_mean_size": 46.4}, "B2GP-PLYP-D3(BJ) against ωB97M-V": {"on_each_member's_sign": {"agree": 3, "disagree": 0}, "on_each_pair's_order": {"agree": 2, "disagree": 0, "too_close_to_tell": 1}, "mean_difference": 0.12, "mean_absolute_difference_as_percent_of_the_mean_size": 4.5, "mean_absolute_difference_in_changes_between_members_as_percent_of_their_mean_size": 68.1}, "CCSD(T) against ωB97M-V": {"on_each_member's_sign": {"agree": 3, "disagree": 0}, "on_each_pair's_order": {"agree": 2, "disagree": 0, "too_close_to_tell": 1}, "mean_difference": 0.00667, "mean_absolute_difference_as_percent_of_the_mean_size": 6.4, "mean_absolute_difference_in_changes_between_members_as_percent_of_their_mean_size": 81.2}}}]}